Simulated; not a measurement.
{"formula": "HgCl", "space_group": "I4/mmm", "property": "an insulator's quasiparticle gap, as photoemission measures it", "method": {"name": "G₀W₀, starting from the crystal as relaxed in r²SCAN+rVV10", "program": "dft", "settings": {"start": "r²SCAN"}, "as_run": ["G₀W₀ from r²SCAN, by the DFT code, on the structure that r²SCAN+rVV10 relaxed in the DFT code, with the screening's full dependence on frequency and without spin–orbit coupling or phonons."], "by_quantity": ["band gap, least direct gap: G₀W₀ from r²SCAN"], "in_general": "One step of many-body perturbation theory corrects a starting functional's band edges for screened exchange and correlation. Excitons, phonons and spin–orbit coupling, which usually lower absorption edges, are left out. Started from r²SCAN it averaged 0.1 eV above 24 simple solids' measured gaps, and started from HSE06 0.3, scattering by 0.2. From r²SCAN, shallow filled d levels left gaps too narrow, by 1.4 eV in CuCl and 0.5 in ZnO, probably partly because our basis is incomplete. The DFT code calculates the quasiparticle levels. Our own scripts extrapolate them in plane waves and k-points, interpolate the corrections onto the crystal's denser bands, and for heavy atoms may estimate spin–orbit coupling from its effect in r²SCAN."}, "notes": ["G₀W₀ from r²SCAN, by the DFT code, on the structure that r²SCAN+rVV10 relaxed in the DFT code, with the screening's full dependence on frequency and without spin–orbit coupling or phonons."], "caution": "Some of these results are doubtful; see the notes after them.", "values": {"band_gap_by_G₀W₀_from_r²SCAN_in_eV": 3.99, "least_direct_gap_by_G₀W₀_from_r²SCAN_in_eV": 4.53, "excess_of_the_least_direct_gap_over_the_band_gap_by_G₀W₀_from_r²SCAN_in_eV": 0.54}, "structure": {"cell": {"a": 4.411, "c": 11.014}, "sites": [["Hg", "4e", 0, 0, 0.1161], ["Cl", "4e", 0, 0, 0.3389]], "relaxed_in": "r²SCAN+rVV10", "starting_structure": "a measured one from the Crystallography Open Database"}, "notes_on_the_results": {"notes": ["Band gap by G₀W₀: 3.99 eV, indirect, from the zone-boundary point k = (0.5, 0, 0.5) to a point near k = (0, 0, 0.73). The least direct gap is 4.53 eV, at a point near k = (0, 0, 0.85). Here k is in the reciprocal axes of the conventional cell.", "In r²SCAN without rVV10, G₀W₀'s two edge states lie 2.69 eV apart. With bare exact exchange in place of r²SCAN's exchange and correlation they would lie 9.0 eV apart, so screening takes back 5.0 eV. The quasiparticles' weights Z are 0.79 at the top and 0.81 at the bottom.", "Convergence: 64 k-points, with the screening and the empty bands cut off at 100 eV, give an unconverged 3.98 eV. Extrapolating the mesh, from 32 and 64 points, changes that by −0.01 eV. Extrapolating the basis, by runs with harder PAW files and cutoffs of up to 260 eV on a coarser mesh, and by a remainder that is fitted to higher cutoffs in small cells, changes it by +0.02 eV. An edge lies between the mesh's points, where the correction is interpolated. The numerical error is about ±0.11 eV, mostly from interpolating between the mesh's k-points."], "on_the_method": {"caveats": ["An edge lies between the mesh's points, where the correction is interpolated. The numerical error is about ±0.11 eV, mostly from interpolating between the mesh's k-points."], "uncertainty_of_the_calculation": {"band gap": "0.11 eV"}}}, "run_times": {"this_calculation": ["G₀W₀@r²SCAN quasiparticle energies with their ground state, 6 runs (4 atoms): from 46 s (16 k-points, 270 bands, 100 eV screening cutoff) to 11 min (16 k-points, 1,047 bands, 260 eV screening cutoff) on 4 vCPUs (Intel Xeon), summing to 21 min.", "r²SCAN+rVV10 single point with band energies, 2 runs (4 atoms, 75 k-points, bands at 3 k-points): 3 to 9 s each on 4 vCPUs (Intel Xeon).", "r²SCAN single point, 2 runs (4 atoms): 3 s (75 k-points) and 11 s (400 k-points) on 4 vCPUs (Intel Xeon).", "r²SCAN single point with band energies, 4 runs (4 atoms, 75 k-points): from 3 s (bands at 3 k-points) to 18 s (bands at 62 k-points) on 4 vCPUs (Intel Xeon), summing to 34 s.", "r²SCAN+SOC single point with band energies (4 atoms, 75 k-points, with a search for the band edges over many further k-points): 16 s on 16 vCPUs (Intel Xeon).", "Together these used 90 vCPU-minutes."]}}